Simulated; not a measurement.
{"film": "amorphous In–Zn oxide (In:Zn = 1:5)", "defect": "an oxygen vacancy", "method": "Plane-wave PAW DFT in VASP 6.6.1, with the potentials In_d, Ga_d_GW, Zn, O and H, at 450 eV, in a periodic amorphous cell of about 72 metal atoms, made self-consistent at the one k-point (¼, ¼, ¼). Each run begins with a rough one in PBEsol, which in a charged cell gives a BRMIX warning, as it starts from neutral atoms. Every run is a single point at a structure that r²SCAN relaxed in our DFT code, in a cell that a learned potential had quenched. A defect's structure is a minimum from a search about one site. It needn't be the lowest there, nor its charge the stable one. The cell has one defect for about 100 O, and a uniform background cancels any charge. Its O are matched to the perfect film's by the least movement, which also names any vacant site, and a distance from the defect is from the nearest of that site and its H. The O K edge is the absorption of X-rays by one O's 1s electron, in the dipole approximation, as the mean of three polarisations. The cell is made self-consistent, without spin, with a whole 1s electron or half of one taken from that O and from the cell, in the meta-GGA r²SCAN or LAK. With that density held, the empty levels are found at four special k-points. A line's energy is its level, plus the cost in total energy of the whole hole in the same functional, plus one constant for each method, which puts crystalline ZnO's highest peak at 537.6 eV, the median of seven published spectra, which span 1.1 eV. Lines are Gaussians, 1 eV wide at half height, and there are no vibrations or excitations of a second electron. Everything is for 528 to 548 eV. The edge is where the cross-section first reaches 0.25 Mb, the mean energy is weighted by it, and a peak is a maximum that stands out by 3% of the highest. An initial-state shift is the depth of r²SCAN's 1s level with no hole, less the mean in the perfect cell. For that, the levels of the half of the atoms that lie furthest from the defect are aligned with the perfect cell's. The O is the hydroxyl's, or at a vacancy the one within 4 Å whose level the vacancy changes most, up or down. It's compared with the O at the same site of the perfect film. A film's spectrum would be the mean over all its O. The initial-state shifts aren't corrected for the charged defect's periodic images or background. In, Ga and Zn count as bonded to O within 2.65, 2.35 and 2.5 Å, and to H within 2.45, 2.2 and 2.25, and H to O within 1.3.", "film's_making": "The film is modelled by 6 cubic, periodic and stoichiometric cells of 150 atoms, with no surface and no hydrogen of their own. A learned potential cooled each from a melt, at 30 K/ps from 1,900 to 700 K, at no pressure. Most compositions were cooled more slowly, but those like this one then tend to crystallise. 2 more of this film's cells were dropped for beginning to crystallise. r²SCAN relaxed the cells to zero pressure, though a cube keeps a shear stress of about 1 GPa, and aged them: it put a vacancy (neutral, and +2) or a proton at each O, or a hydride beside each metal atom, relaxed, undid that and relaxed again, and kept any form that was over 0.04 eV lower with no O–O or metal–metal bond. A wider search can still find lower ones. A sputtered or ALD film isn't made so, and its structure may differ.", "known_errors": "At three sites in r²SCAN with a whole hole, a 3×3×3 mesh in place of the four k-points changed the cross-section by 1% on average, and moved the edge and peaks by at most 0.1 eV, though a faint peak can come or go. No larger cell was tried, and no second code has repeated a spectrum.", "lab_check": "Six measured peaks of crystalline β-Ga₂O₃, In₂O₃ and Mg(OH)₂ were compared with our nearest ones. On the scale that we had fixed beforehand, from the highest peaks of ZnO and MgO, r²SCAN's with a whole hole were 1.0 eV off on average, or 30% of the peaks' spacing, which misses our bar of 15%. That matched different peaks of MgO, so after seeing the spectra we set the scale here on ZnO alone. On it the miss is 0.5 eV (15%) with a whole hole in either functional, which is no fresh test. Half a hole does as well on the oxides, but gives no separate first peak in the hydroxide. The heights weren't checked, and we found no measured spectrum of a film like these or of a defect.", "series": "O K edges: oxygen vacancies in amorphous In–Zn oxide (In:Zn = 1:5)", "cell": {"name": "cell 4, site 76", "atoms_with_no_defect": "In12 Zn60 O78", "side_Å": 12.29, "film's_density_g/cm³": 5.92}, "charge": "+2", "metals_about_the_vacant_site_in_the_perfect_film": "InZn3", "atoms_within_4_Å_of_the_defect_or_described_below,_by_their_numbers_in_this_cell,_xyz_in_Å": "the vacant site: 0.00 0.00 0.00; Zn 29: -0.74 1.88 0.17; O 93: -1.56 0.90 -1.19; Zn 52: 1.88 -0.06 1.19; O 88: 0.88 1.74 1.43; O 147: -0.37 -2.43 0.03; Zn 66: -1.60 -1.52 1.10; In 3: 0.89 -1.78 -1.61; O 85: 2.39 -1.66 -0.11; O 91: 2.94 0.99 -0.14; O 125: 1.30 -0.02 -2.90; O 106: -1.03 -1.53 -2.67; In 9: -0.91 0.57 -3.13; O 120: 1.50 -0.73 2.98; O 77: -3.06 -1.52 -0.17; O 131: -1.95 -0.76 2.74; O 132: 0.17 3.36 -0.76; O 82: -1.79 2.37 1.75; Zn 51: -3.37 0.41 -0.89; Zn 58: -1.97 -2.62 -1.37; In 8: 2.10 2.88 0.01; Zn 22: 2.88 0.99 -2.23; Zn 55: -2.80 0.96 2.50; Zn 19: -0.05 2.87 2.73", "O": "atom 147", "is": "the most changed O within 4 Å", "neighbours_(and_how_many_O_each_metal_has)": "Zn at 1.86 Å (3 O), Zn at 1.95 Å (4 O), Zn at 2.14 Å (4 O), In at 2.17 Å (5 O)", "from_the_defect_Å": 2.46, "in_the_perfect_film": "Zn at 1.88 Å (4 O), Zn at 1.94 Å (4 O), Zn at 2.02 Å (4 O), In at 2.15 Å (6 O)", "moved_from_there_Å": 0.29, "initial-state_shift_in_r²SCAN_eV": 0.46, "of_which_the_change_from_the_perfect_film_eV": 0.85, "absorption_in_the_perfect_film": {"cross-section_in_Mb_at_every_0.5_eV_from_528_eV": {"r²SCAN, whole hole": "0.00 0.00 0.00 0.00 0.00 0.01 0.05 0.11 0.19 0.31 0.47 0.57 0.61 0.75 0.89 0.88 0.79 0.80 0.98 1.16 1.18 0.92 0.69 0.65 0.64 0.59 0.53 0.53 0.53 0.46 0.40 0.39 0.37 0.33 0.31 0.30 0.29 0.29 0.28 0.29 0.28", "r²SCAN, half a hole": "0.00 0.00 0.00 0.01 0.02 0.05 0.09 0.15 0.23 0.35 0.47 0.52 0.57 0.71 0.78 0.73 0.70 0.82 1.08 1.37 1.38 1.10 0.96 0.92 0.85 0.75 0.72 0.75 0.69 0.58 0.54 0.51 0.46 0.41 0.38 0.35 0.35 0.35 0.34 0.33 0.34", "LAK, whole hole": "0.00 0.00 0.00 0.00 0.00 0.02 0.06 0.12 0.20 0.32 0.48 0.57 0.62 0.75 0.86 0.84 0.75 0.78 0.95 1.11 1.14 0.89 0.68 0.64 0.61 0.56 0.51 0.50 0.51 0.45 0.39 0.37 0.35 0.32 0.30 0.29 0.28 0.28 0.28 0.28 0.28"}, "peaks_in_eV_(and_Mb)": {"r²SCAN, whole hole": "535.2 (0.91), 537.8 (1.21)", "r²SCAN, half a hole": "535.0 (0.78), 537.7 (1.43)", "LAK, whole hole": "535.1 (0.87), 537.8 (1.15)"}, "edge_eV": {"r²SCAN, whole hole": 532.29, "r²SCAN, half a hole": 532.12, "LAK, whole hole": 532.24}, "mean_energy_eV": {"r²SCAN, whole hole": 538.74, "r²SCAN, half a hole": 539.07, "LAK, whole hole": 538.69}}, "absorption_with_the_defect": {"cross-section_in_Mb_at_every_0.5_eV_from_528_eV": {"r²SCAN, whole hole": "0.00 0.00 0.00 0.00 0.00 0.02 0.06 0.17 0.37 0.58 0.75 0.74 0.65 0.71 0.86 0.87 0.84 0.80 0.77 0.82 0.89 0.86 0.72 0.54 0.49 0.51 0.49 0.44 0.43 0.44 0.44 0.42 0.40 0.40 0.40 0.36 0.32 0.30 0.29 0.29 0.29", "r²SCAN, half a hole": "0.00 0.00 0.00 0.00 0.01 0.05 0.12 0.25 0.41 0.58 0.71 0.68 0.67 0.76 0.84 0.88 0.88 0.87 0.92 1.02 1.13 1.10 0.85 0.70 0.69 0.68 0.61 0.56 0.57 0.57 0.53 0.51 0.51 0.49 0.44 0.40 0.37 0.35 0.33 0.33 0.35", "LAK, whole hole": "0.00 0.00 0.00 0.00 0.00 0.03 0.09 0.21 0.42 0.62 0.75 0.69 0.60 0.69 0.82 0.83 0.80 0.76 0.73 0.78 0.84 0.83 0.71 0.54 0.48 0.49 0.47 0.43 0.42 0.43 0.43 0.41 0.39 0.39 0.38 0.35 0.32 0.30 0.29 0.28 0.29"}, "peaks_in_eV_(and_Mb)": {"r²SCAN, whole hole": "533.2 (0.77), 535.3 (0.88), 538.1 (0.89)", "r²SCAN, half a hole": "533.1 (0.71), 538.2 (1.15)", "LAK, whole hole": "533.1 (0.75), 535.2 (0.84), 538.1 (0.85)"}, "edge_eV": {"r²SCAN, whole hole": 531.73, "r²SCAN, half a hole": 531.49, "LAK, whole hole": 531.61}, "mean_energy_eV": {"r²SCAN, whole hole": 538.54, "r²SCAN, half a hole": 538.75, "LAK, whole hole": 538.5}}, "change_from_the_perfect_film_eV": {"edge": {"r²SCAN, whole hole": -0.57, "r²SCAN, half a hole": -0.62, "LAK, whole hole": -0.63}, "mean energy": {"r²SCAN, whole hole": -0.19, "r²SCAN, half a hole": -0.32, "LAK, whole hole": -0.2}}, "run_times": ["r²SCAN ground state, with core levels and field gradients, in VASP, 2 runs (149 to 150 atoms): 276 to 481 s each on 16 vCPUs (AMD EPYC).", "r²SCAN single point with a core hole, and its absorption at that density, in VASP, 2 runs (149 to 150 atoms): 1,038 to 1,521 s each on 16 vCPUs (AMD EPYC).", "r²SCAN single point with half a core hole, and its absorption at that density, in VASP, 2 runs (149 to 150 atoms): 825 to 1,169 s each on 16 vCPUs (AMD EPYC).", "LAK single point with a core hole, and its absorption at that density, in VASP, 2 runs (149 to 150 atoms): 866 to 1,818 s each on 16 vCPUs (AMD EPYC, Intel Xeon).", "LAK ground state, with core levels and field gradients, in VASP, 2 runs (149 to 150 atoms): 634 to 732 s each on 16 vCPUs (AMD EPYC, Intel Xeon)."]}